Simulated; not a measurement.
{"formula": "ZrCr2", "space_group": "Cmcm", "property": "phonon-limited electrical resistivity", "method": {"name": "An attempt at harmonic phonons and their coupling to each spin's electrons by linear response in PBEsol, without spin–orbit coupling", "program": "dft", "known_error": "It leaves out magnons and disorder of the spins, and in our tests it gave 0.24 to 0.79 times the measured resistivities of seven magnets that are ordered at 300 K, and Fe's current a polarisation of 21%, against 77% measured in a film (arXiv:2412.20531)."}, "notes": ["It's in PBEsol since we don't run r²SCAN's linear response on magnets.", "The remaining notes are on the crystal's structure and ground state.", "A real form can lie above another if it is made at high pressure or temperature. DFT can also misrank two forms, as r²SCAN puts rutile above anatase, and hcp Co above bcc.", "r²SCAN puts the magnetic metals Cr, Fe and Co too low in energy beside many of their compounds, so one that has been made can seem unstable, most of all where that element is among its competing phases.", "r²SCAN can give a metal moments that are too large, or that the real one lacks, and can choose the wrong order.", "r²SCAN's large moments on Cr made several metals' volumes over 5% too large in our tests."], "caution": "The crystal's structure or ground state is in some doubt; see the notes after the results.", "structure": {"cell": {"a": 5.4, "b": 8.618, "c": 8.578}, "sites": [["Zr", "8f", 0, 0.3322, 0.0627], ["Cr", "4a", 0, 0, 0], ["Cr", "4c", 0, 0.8193, 0.25], ["Cr", "8g", 0.2493, 0.077, 0.25]], "relaxed_in": "r²SCAN", "starting_structure": "a measured one from the Crystallography Open Database"}, "values": {"resistivity_300K_microohm_cm": null}, "ground_state": {"method": "r²SCAN", "program": "dft", "energy_above_hull_meV_per_atom": 135, "magnetic_order": "ferrimagnetic"}, "notes_on_the_results": {"notes": ["No value is given. PBEsol loses its moments, so the response would be of another state than the ground state's. Either state may be the real one.", "The remaining notes are on the crystal's structure and ground state.", "Its volume ends 7% larger than in the measured structure from which it began, which is beyond the usual error.", "The crystal's relaxation began in space group P6_3/mmc with 12 atoms in the primitive cell, and didn't keep that symmetry.", "Another structure of this formula, one from the Materials Project in space group I4_1/amd, lies 16 meV per atom below the crystal.", "A non-collinear magnetic order, of which none was calculated, is likely to be lower."]}, "run_times": {"this_property": ["PBEsol single point (12 atoms, 48 k-points, spin-polarised): 22 s on 4 vCPUs (AMD EPYC).", "PBEsol single point (12 atoms, 480 k-points, spin-polarised): 32 s on 16 vCPUs (Intel Xeon).", "PBEsol relaxation, 3 runs (12 atoms): from 8 s (180 k-points, 7 steps) to 13 s (480 k-points, 4 steps) on 16 vCPUs (AMD EPYC), summing to 33 s.", "Together these used 19 vCPU-minutes."]}}